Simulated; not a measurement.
{"formula": "LaU2O7", "space_group": "P2_1/m", "property": "Bader charges", "method": {"name": "r²SCAN+U (U = 1 eV on uranium), with Bader's analysis of the density", "program": "our DFT code", "known_error": "In our tests on over 100 crystals, our DFT code's and VASP's mean charges of an element differed by 0.01 e in the median, and by about 0.3 e at most, in perchlorates, where our DFT code's match a calculation with all the electrons."}, "notes": ["Sites are numbered by element in the order of the structure's list, and are given only where an element's atoms differ by 0.05 e or more.", "A Bader charge is not an oxidation state: in a salt it's usually smaller, and in an alloy it also counts how the atoms share the space.", "Our own script averages the atoms' charges, and gives any maximum of the density on a bond between two like atoms of a non-metal or metalloid to those atoms.", "The values leave out spin–orbit coupling.", "The remaining notes are on the crystal's structure and ground state.", "The ground state's moments on uranium are the spins alone, without the orbital moments that spin–orbit coupling brings. The real moments on uranium, and their order, may be quite different, or they may vanish.", "In our tests on UO₂, CeO₂ and CeF₃, the gap in r²SCAN+U was about 1 to 3 eV too narrow (against the measured gaps in Chen and Kaltsoyannis, J. Phys. Chem. C 126, 11426, 2022; Lukens et al., Chemical Science, 2023; and Itoh et al., Journal of Luminescence, 2009).", "With spin–orbit coupling a gap in r²SCAN+U is usually too narrow, so it needn't be nearer the real one than the gap without.", "r²SCAN+U can choose the wrong magnetic order, or give one to a crystal that really has none.", "With a U, an order of the f orbitals can distort a crystal far more than it really does."], "structure": {"cell": {"a": 6.836, "b": 3.816, "c": 10.65, "beta": 101.46}, "sites": [["La", "2e", 0.2486, 0.25, 0.0002], ["U", "2e", 0.6788, 0.25, 0.3015], ["U", "2e", 0.8196, 0.25, 0.6968], ["O", "2e", 0.0204, 0.25, 0.3334], ["O", "2e", 0.1837, 0.25, 0.7613], ["O", "2e", 0.334, 0.25, 0.2451], ["O", "2e", 0.4641, 0.25, 0.6553], ["O", "2e", 0.6089, 0.25, 0.0982], ["O", "2e", 0.7549, 0.25, 0.4938], ["O", "2e", 0.8881, 0.25, 0.9039]], "relaxed_in": "r²SCAN+U (U = 1 eV on uranium)", "starting_structure": "a calculated one from the Alexandria database"}, "values": {"mean_charges_e": {"La": 2.17, "U": 2.97, "O": -1.16}, "charges_of_unlike_sites_e": {"U1": 3.04, "U2": 2.91, "O1": -1.13, "O2": -1.16, "O3": -1.19, "O4": -1.09, "O5": -1.24, "O6": -1.03, "O7": -1.28}, "mean_basin_volumes_Å3": {"La": 17.3, "U": 14.4, "O": 12.9}}, "ground_state": {"method": "r²SCAN+U", "program": "our DFT code", "energy_above_hull_meV_per_atom": 49, "magnetic_order": "ferromagnetic"}, "notes_on_the_results": {"notes": ["The remaining notes are on the crystal's structure and ground state.", "The crystal's relaxation began in space group R-3m with 10 atoms in the primitive cell, and didn't keep that symmetry."]}, "run_times": {"this_property": ["Our DFT code, r²SCAN+U single point with Bader charges (20 atoms, 150 k-points, spin-polarised): 62 s on 16 vCPUs (AMD EPYC)."]}}